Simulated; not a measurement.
{"formula": "BiIn2CrO6", "space_group": "R3", "property": "altermagnetism and spin splitting", "method": {"name": "r²SCAN+U (U = 1 eV on Cr)", "program": "dft", "known_error": "Its classing of a given order agreed with a second analysis for all 137 antiferromagnets in our tests, so it is as sure as the calculated order and structure."}, "notes": ["The values leave out spin–orbit coupling.", "The remaining notes are on the crystal's structure and ground state.", "In our tests on oxides, the gap in r²SCAN with a U missed measured ones by 0.5 eV on average, and was about as often too wide as too narrow.", "With spin–orbit coupling a gap in r²SCAN+U is usually too narrow, so it needn't be nearer the real one than the gap without.", "r²SCAN+U can choose the wrong magnetic order, or give one to a crystal that really has none."], "values": {"is_altermagnet": false, "largest_spin_moment_within_a_sphere_μB": 2.47}, "structure": {"cell": {"a": 5.516, "c": 14.617}, "sites": [["Bi", "3a", 0, 0, 0], ["In", "3a", 0, 0, 0.2158], ["In", "3a", 0, 0, 0.7292], ["Cr", "3a", 0, 0, 0.521], ["O", "9b", 0.0059, 0.6487, 0.7874], ["O", "9b", 0.0732, 0.3792, 0.278]], "relaxed_in": "r²SCAN+U (U = 1 eV on Cr)", "starting_structure": "a calculated one from the Alexandria database"}, "ground_state": {"method": "r²SCAN+U", "program": "dft", "energy_above_hull_meV_per_atom": 98, "magnetic_order": "antiferromagnetic"}, "notes_on_the_results": {"notes": ["In the calculated order, spins are parallel out to 5.52 Å, and opposed in all of the Cr–Cr pairs at 5.82 Å and in all at 8.02 Å. The real crystal's pattern can be another.", "It isn't an altermagnet, since a translation takes one spin's atoms to the other's, which makes the two spins' bands the same at every k-point. None of the orders that were searched is one."]}}